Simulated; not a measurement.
{"formula": "Y2NiGa7", "space_group": "P4mm", "property": "relaxed structure and formation energy", "method": {"name": "r²SCAN", "program": "dft", "known_error": "On alloys and other crystals with few anions or none in our tests, it missed measured formation enthalpies by 0.05 eV per atom and volumes by 1.5% on average. Its competing phases and elements may have used any of our builds. Put on one zero, their energies agreed within 0.13 meV per atom in nine of ten, but about one magnetic run in fifty ended in another state."}, "notes": ["A learned potential took the relaxation's first steps, and DFT finished it. No distortion of lower symmetry was looked for, except any that an order of spins or orbitals brings, so the crystal may be unstable against one.", "The hull is built from a list of measured and predicted phases of these elements, in the same method. Most of those were relaxed by a learned potential and then loosely by DFT, which in a few left the potential's cell as it was.", "In our tests the cohesive energies of 22 transition metals missed by 0.4 eV per atom on average, and a compound carries its elements' errors in proportion.", "The states at the Fermi level are averaged over about 0.1 eV.", "A label such as Y1 counts that element's sites, in the structure's order.", "The formation energy is relative to hcp Y (ferromagnetic in r²SCAN, unlike the real metal; the moments lower that metal by about 40 meV per Y atom), ferromagnetic fcc Ni and α-Ga.", "Our list of phases has no other structure of this formula, so none was compared."], "values": {"formation_energy_eV_per_atom": -0.539, "energy_above_hull_meV_per_atom": 47, "cohesive_energy_eV_per_atom": 3.82, "band_gap_eV": 0.0, "states_at_fermi_level_per_eV_per_atom": 0.24, "unenhanced_sommerfeld_coefficient_mJ_per_K2_per_mol_of_atoms": 0.56, "density_g_per_cm3": 6.63, "volume_Å3_per_atom": 18.14, "magnetic_order": "none", "dimensions_of_bonding": 3, "is_polar": true, "nearest_neighbours_Å": {"Ni–Ga": 2.28, "Ga–Ga": 2.4, "Y–Ga": 3.09}, "neighbours": {"Y1": "16 Ga at 3.10 to 3.59 Å", "Y2": "12 Ga (4 at 3.09, 4 at 3.22 and 4 at 3.29 Å) and 4 Ni at 3.25 Å", "Ni": "5 Ga (1 at 2.28 and 4 at 2.35 Å) and 4 Y at 3.25 Å", "Ga1": "1 Ni at 2.28 Å, 4 Ga at 2.64 Å and 4 Y at 3.09 Å", "Ga2": "5 Ga (1 at 2.40 and 4 at 2.62 Å) and 4 Y at 3.10 Å", "Ga3": "5 Ga (1 at 2.40 and 4 at 2.55 Å) and 4 Y at 3.29 Å", "Ga4": "2 Ni at 2.35 Å (125° apart), 6 Ga (2 at 2.62 and 4 at 2.95 Å) and 4 Y (2 at 3.22 and 2 at 3.28 Å) [distorted cuboctahedron]", "Ga5": "8 Ga (2 at 2.55, 2 at 2.64 and 4 at 2.95 Å) and 4 Y (2 at 3.29 and 2 at 3.59 Å) [distorted cuboctahedron]"}, "lowest_mixture_of_other_formulas": [{"formula": "Y3NiGa10", "space_group": "Pmmm", "share_of_atoms": 0.84, "formation_energy_eV_per_atom": -0.592, "structure_is_by_analogy": true}, {"formula": "Ni2Ga3", "space_group": "P-3m1", "share_of_atoms": 0.1, "formation_energy_eV_per_atom": -0.426, "structure_is_from": "the Materials Project"}, {"formula": "YGa2", "space_group": "P6/mmm", "share_of_atoms": 0.06, "formation_energy_eV_per_atom": -0.773, "structure_is_from": "the Materials Project"}], "energy_above_that_mixture_meV_per_atom": 47}, "structure": {"cell": {"a": 4.168, "c": 10.443}, "sites": [["Y", "1a", 0, 0, 0], ["Y", "1b", 0.5, 0.5, 0.4773], ["Ni", "1a", 0, 0, 0.3471], ["Ga", "1a", 0, 0, 0.5655], ["Ga", "1b", 0.5, 0.5, 0.0905], ["Ga", "1b", 0.5, 0.5, 0.8606], ["Ga", "2c", 0.5, 0, 0.2425], ["Ga", "2c", 0.5, 0, 0.7205]], "relaxed_in": "r²SCAN", "before_relaxation": {"source": "a guess, made by putting other elements into another crystal's structure, and relaxing or resizing it with learned potentials", "space_group": "P4mm", "cell": {"a": 4.166, "c": 10.417}, "sites": [["Y", "1a", 0, 0, 0], ["Y", "1b", 0.5, 0.5, 0.4759], ["Ni", "1a", 0, 0, 0.3495], ["Ga", "1a", 0, 0, 0.5682], ["Ga", "1b", 0.5, 0.5, 0.0918], ["Ga", "1b", 0.5, 0.5, 0.8625], ["Ga", "2c", 0.5, 0, 0.2439], ["Ga", "2c", 0.5, 0, 0.7224]]}}, "notes_on_the_results": {"notes": ["The relaxed crystal is itself among the listed phases, one built by analogy with a form of Pr₂NiGa₇.", "No lower state came from starting with parallel spins."]}, "run_times": {"relaxation_and_ground_state": ["The learned potential PET-OMat, first guess at the structure, which DFT may not use (10 atoms): 9 s on 4 vCPUs (AMD EPYC).", "r²SCAN single point, 5 runs (10 atoms): from 14 s (196 k-points, light settings) to 27 s (486 k-points) on 4 vCPUs, summing to 1.7 min.", "r²SCAN relaxation (10 atoms, 196 k-points, 5 steps): 14 s on 4 vCPUs (AMD EPYC).", "r²SCAN single point with band energies (10 atoms, 256 k-points, bands at 126 k-points): 14 s on 16 vCPUs (AMD EPYC).", "Together these used 12 vCPU-minutes."]}}